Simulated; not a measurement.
{"material": "amorphous SiO₂/largely crystalline HfO₂ with an oxide layer of 75% Zr and 25% Nd", "family": "dipole layers between amorphous silica and largely crystalline hafnia", "design": {"dopant": "Zr", "codopant": "Nd", "share": 25}, "added_cations_1e14_per_cm2": {"Nd": 1.81, "Zr": 5.44}, "method": "Learned potentials made this structure. NEP89 quenched the two films, and PET-MAD relaxed them, and then, with every mass set to 25 u, melted the middle of the stack at 5000 K, held it at 3200 K for 4.5 ps, cooled it to 1400 K in 9 ps and then to 100 K, and relaxed it. r²SCAN in our DFT code at 500 eV (PAW, Γ point, dipole correction) then relaxed it for up to 12 steps, towards 0.12 eV/Å. Atoms tagged 0 stayed where the potentials put them, and those tagged 2 moved as one body. The undoped stacks' and crystalline oxides' values were calculated beforehand in our DFT code, with the same PAW files. A threshold shift is the vacuum step of a blank, which is the same stack with a layer of HfO₂, less this stack's. The learned potential is poor for open 4f shells, so it melted La in place of Nd, and only the DFT relaxation tells the two apart. There Nd is trivalent, with its 4f electrons held in the core, so their levels are left out of the gap.", "check_against_measurements": "This method missed its check: for six elements, differences between mean shifts were 0.32 V off, where 0.25 was allowed and predicting no change gives 0.44. That supports a large change's direction, and not its size. The other quantities are unchecked. No measured shift was compared for Nd. No measured shift was compared for Zr.", "limits": "There is no silicon channel, gate metal or fixed charge, and the layer was put at the interface by hand. The potentials have no explicit long-range electrostatics. PET-MAD's energies favour large dipoles more than r²SCAN's do, so it probably exaggerates differences between layers. The slab's free faces can set its gap. The melt's height is fixed by an assumed volume for each oxide, which the added thickness mostly repeats.", "note": "This is one small glass. Its step scatters from glass to glass by 0.6 to 1.2 V, depending on the layer, so only the mean of many is a prediction. A state's shares are as our DFT code divides it among the atoms, and another division would give other shares.", "caution": "Some of these results are doubtful; see the notes after them.", "zero_of_the_shifts": "The blank only adds HfO₂ to HfO₂, which should shift nothing, yet its vacuum step lies 0.26 ± 0.05 V from that of the stack with no layer, for an unknown cause. So the zero of these shifts is unsure by about that much, and those from the blank were mostly more negative than the measured ones. This layer's mean shift is negative from the blank and positive from the stack with no layer, so the calculation doesn't show which way it moves a threshold.", "threshold_shift_of_all_cells_V": {"mean": -0.208, "standard_error": 0.073, "cells": 128, "mean_from_the_stack_with_no_layer": 0.056}, "r2SCAN": {"vacuum_step_hafnia_less_silica_eV": -1.396, "slab_gap_eV": 4.271, "highest_filled_state_shares": {"O": 0.96, "Si": 0.0, "Hf": 0.02, "Zr": 0.01, "Nd": 0.01}, "lowest_empty_state_shares": {"O": 0.33, "Si": 0.01, "Hf": 0.09, "Zr": 0.43, "Nd": 0.14}, "threshold_shift_V": 0.427, "largest_force_left_eV_per_angstrom": 0.087, "dopants": {"Nd": {"effective_coordination_number": 5.63, "oxygen_bond_angstrom": 2.417, "share_of_its_oxygens_on_Si": 0.18, "share_of_its_oxygens_on_Hf": 0.73}, "Zr": {"effective_coordination_number": 5.28, "oxygen_bond_angstrom": 2.076, "share_of_its_oxygens_on_Si": 0.46, "share_of_its_oxygens_on_Hf": 0.5}}, "Si_O_Si_bridges": 42, "oxygens_on_one_Si": 12, "O_O_bonds": 0}, "structure_from_the_learned_potentials": {"cell_angstrom": [10.5, 10.5, 29.0], "elements": "O O O Si O O Si O O Si Si Si O O Si Si O Si O Si O Si Si Si O O Si O Si O O O Si Si O O Si O O Si O O Si O O O O O O O O O O Si O Si Si O O Si O O O O O O O O Si O O O O Hf Hf O O O O O O O O Hf Hf O O Hf O O O Hf O O O O Hf Hf O O O O Hf O Hf O O O Hf O Hf Hf O O O O O Hf Hf Hf O O O Hf Hf O O Hf O Hf O O O Hf O Hf O O O O Hf O Hf O Zr Nd O O O Zr O O Zr O Zr O O O O O O Zr Nd O Zr O O", "tags": "01101111001111000100001000001101110101111011110100001100111001111000101021211221222121121211111111222211122221221211122112212211122222112112221111111111111111111111111", "positions_angstrom": [[9.99, 1.163, 5.233], [6.012, 2.08, 9.852], [4.718, 8.294, 13.538], [6.334, 0.602, 7.022], [10.466, 8.343, 9.162], [0.865, 4.11, 14.481], [9.939, 3.805, 13.72], [0.18, 7.725, 11.813], [8.33, 4.993, 7.725], [7.31, 4.896, 8.989], [10.336, 1.944, 9.194], [4.283, 8.522, 9.736], [7.457, 0.559, 11.352], [0.029, 3.33, 10.07], [10.016, 8.405, 7.613], [2.273, 7.023, 6.843], [2.165, 5.665, 5.945], [6.93, 7.593, 10.672], [5.89, 4.426, 8.309], [10.462, 2.546, 6.022], [2.137, 4.033, 8.014], [7.879, 7.685, 5.799], [3.114, 6.228, 11.69], [8.198, 4.75, 6.108], [9.816, 9.944, 7.112], [5.176, 10.099, 6.47], [4.969, 8.501, 6.692], [7.59, 0.715, 6.004], [4.585, 2.749, 10.328], [6.84, 6.336, 9.645], [8.616, 7.689, 7.237], [3.37, 1.728, 10.102], [9.591, 4.498, 10.695], [9.864, 7.572, 10.444], [2.608, 6.528, 8.368], [8.048, 4.128, 10.227], [9.007, 10.452, 5.787], [2.272, 6.071, 13.091], [2.214, 5.34, 10.649], [7.282, 0.998, 9.785], [4.051, 4.134, 9.65], [3.49, 7.952, 6.248], [5.557, 6.937, 13.129], [8.387, 8.238, 10.522], [8.787, 1.517, 9.408], [6.667, 2.601, 13.596], [8.546, 9.016, 5.036], [9.817, 4.673, 12.319], [6.987, 0.029, 8.388], [0.841, 7.789, 6.892], [8.214, 6.169, 5.266], [1.482, 3.083, 5.661], [3.413, 7.562, 10.77], [5.027, 2.569, 13.383], [6.249, 7.796, 5.954], [5.566, 3.624, 6.91], [2.764, 5.023, 9.144], [6.87, 7.146, 12.227], [0.956, 0.859, 9.73], [2.477, 4.132, 6.429], [10.492, 2.224, 7.604], [9.711, 2.267, 13.268], [5.702, 8.671, 10.553], [3.256, 9.763, 9.512], [6.173, 6.183, 14.442], [5.664, 2.043, 7.223], [4.088, 3.887, 6.282], [4.992, 8.235, 8.281], [2.435, 0.438, 10.326], [6.736, 4.058, 5.862], [9.834, 5.974, 10.078], [9.41, 3.754, 5.678], [3.47, 0.419, 21.95], [8.557, 0.436, 19.912], [2.057, 5.676, 22.435], [6.531, 5.365, 16.854], [8.218, 3.906, 18.269], [8.678, 2.177, 23.915], [8.68, 9.173, 23.916], [1.87, 0.145, 18.31], [0.942, 0.426, 22.15], [6.193, 3.927, 22.15], [0.62, 9.177, 23.962], [0.691, 8.904, 18.566], [9.974, 0.425, 23.542], [0.018, 9.64, 16.747], [4.511, 3.72, 14.483], [2.058, 9.175, 22.436], [8.733, 4.326, 14.733], [8.679, 5.677, 23.918], [4.58, 3.801, 18.978], [9.258, 3.524, 19.873], [9.803, 1.733, 19.091], [2.447, 5.695, 20.252], [7.6, 5.68, 20.19], [4.74, 8.688, 17.093], [3.494, 7.412, 19.801], [5.89, 9.621, 18.54], [8.721, 7.42, 21.958], [3.428, 9.173, 23.908], [8.722, 0.421, 21.959], [0.62, 2.176, 23.963], [8.3, 1.922, 17.026], [4.016, 6.507, 15.791], [0.623, 7.189, 13.653], [6.194, 0.428, 22.15], [3.469, 3.923, 21.952], [0.941, 3.926, 22.147], [4.722, 7.426, 23.537], [1.495, 6.461, 15.684], [7.31, 9.177, 22.443], [2.056, 2.177, 22.435], [7.261, 9.248, 20.275], [5.868, 2.176, 23.964], [4.731, 0.742, 18.586], [9.631, 7.318, 14.951], [4.579, 9.131, 19.967], [4.721, 0.425, 23.536], [9.974, 3.925, 23.541], [2.603, 3.964, 19.245], [2.367, 2.2, 20.207], [0.943, 7.425, 22.149], [6.195, 7.427, 22.152], [6.194, 4.858, 18.778], [4.722, 3.925, 23.536], [5.868, 5.675, 23.964], [9.181, 9.767, 13.493], [8.418, 7.553, 19.655], [2.348, 4.058, 17.028], [7.308, 2.177, 22.442], [3.427, 2.174, 23.906], [3.428, 5.677, 23.907], [0.621, 5.674, 23.962], [9.974, 7.425, 23.541], [9.757, 9.271, 19.875], [8.974, 9.181, 15.351], [3.471, 7.421, 21.951], [7.579, 0.327, 18.127], [2.066, 9.066, 20.296], [8.719, 3.924, 21.959], [7.309, 5.676, 22.444], [5.868, 9.178, 23.963], [3.251, 0.343, 19.782], [0.438, 4.273, 19.081], [8.236, 0.963, 13.21], [10.29, 5.07, 16.907], [4.605, 5.903, 12.285], [10.108, 2.647, 16.564], [7.181, 7.856, 18.092], [2.851, 8.139, 16.119], [4.677, 3.079, 11.907], [2.426, 10.48, 11.889], [6.702, 4.2, 15.056], [8.318, 0.769, 15.368], [6.031, 7.29, 16.347], [9.974, 7.137, 18.462], [2.316, 7.735, 18.054], [7.111, 8.656, 15.493], [1.869, 8.576, 14.167], [5.031, 6.46, 19.018], [6.687, 2.816, 16.413], [3.438, 9.892, 13.516], [1.394, 1.238, 16.446], [3.003, 10.179, 15.519], [2.762, 4.945, 15.225], [7.625, 2.205, 20.395], [4.476, 1.091, 13.638]]}, "structure_after_r2SCAN": {"cell_angstrom": [10.5, 10.5, 29.0], "elements": "O O O Si O O Si O O Si Si Si O O Si Si O Si O Si O Si Si Si O O Si O Si O O O Si Si O O Si O O Si O O Si O O O O O O O O O O Si O Si Si O O Si O O O O O O O O Si O O O O Hf Hf O O O O O O O O Hf Hf O O Hf O O O Hf O O O O Hf Hf O O O O Hf O Hf O O O Hf O Hf Hf O O O O O Hf Hf Hf O O O Hf Hf O O Hf O Hf O O O Hf O Hf O O O O Hf O Hf O Zr Nd O O O Zr O O Zr O Zr O O O O O O Zr Nd O Zr O O", "tags": "01101111001111000100001000001101110101111011110100001100111001111000101021211221222121121211111111222211122221221211122112212211122222112112221111111111111111111111111", "positions_angstrom": [[9.99, 1.163, 5.233], [5.977, 2.104, 9.832], [4.583, 8.108, 13.475], [6.334, 0.602, 7.022], [10.461, 8.362, 9.155], [0.664, 4.047, 14.363], [9.761, 3.725, 13.594], [0.14, 7.636, 11.749], [8.33, 4.993, 7.725], [7.31, 4.896, 8.989], [10.29, 1.944, 9.182], [4.221, 8.484, 9.715], [7.309, 0.444, 11.259], [0.01, 3.334, 10.046], [10.016, 8.405, 7.613], [2.273, 7.023, 6.843], [2.165, 5.665, 5.945], [6.894, 7.599, 10.633], [5.89, 4.426, 8.309], [10.462, 2.546, 6.022], [2.137, 4.033, 8.014], [7.879, 7.685, 5.799], [3.087, 6.15, 11.626], [8.198, 4.75, 6.108], [9.816, 9.944, 7.112], [5.176, 10.099, 6.47], [4.969, 8.501, 6.692], [7.59, 0.715, 6.004], [4.499, 2.697, 10.23], [6.823, 6.335, 9.619], [8.616, 7.689, 7.237], [3.326, 1.68, 9.818], [9.57, 4.511, 10.635], [9.817, 7.562, 10.39], [2.608, 6.528, 8.368], [8.023, 4.12, 10.228], [9.007, 10.452, 5.787], [2.302, 5.852, 13.032], [2.137, 5.319, 10.59], [7.23, 1.003, 9.75], [4.037, 4.146, 9.638], [3.49, 7.952, 6.248], [5.488, 6.828, 12.984], [8.348, 8.244, 10.463], [8.738, 1.55, 9.424], [6.501, 2.496, 13.412], [8.546, 9.016, 5.036], [9.782, 4.724, 12.263], [6.987, 0.029, 8.388], [0.841, 7.789, 6.892], [8.214, 6.169, 5.266], [1.482, 3.083, 5.661], [3.327, 7.56, 10.785], [4.865, 2.36, 13.269], [6.249, 7.796, 5.954], [5.566, 3.624, 6.91], [2.752, 5.021, 9.122], [6.848, 7.14, 12.187], [0.882, 0.831, 9.676], [2.477, 4.132, 6.429], [10.492, 2.224, 7.604], [9.548, 2.227, 13.053], [5.626, 8.637, 10.555], [3.177, 9.695, 9.432], [6.016, 5.994, 14.269], [5.664, 2.043, 7.223], [4.088, 3.887, 6.282], [4.992, 8.235, 8.281], [2.383, 0.422, 10.191], [6.736, 4.058, 5.862], [9.785, 5.971, 9.981], [9.41, 3.754, 5.678], [3.078, 0.237, 21.656], [8.201, 0.252, 19.621], [1.665, 5.494, 22.14], [6.212, 5.199, 16.64], [8.002, 3.805, 17.961], [8.286, 1.995, 23.62], [8.288, 8.991, 23.621], [1.547, -0.043, 18.074], [0.55, 0.244, 21.855], [5.801, 3.745, 21.856], [0.228, 8.995, 23.667], [0.377, 8.703, 18.296], [9.582, 0.243, 23.247], [-0.23, 9.478, 16.478], [4.316, 3.505, 14.36], [1.666, 8.994, 22.141], [8.54, 4.213, 14.585], [8.287, 5.495, 23.622], [4.276, 3.603, 18.751], [8.927, 3.367, 19.598], [9.409, 1.559, 18.747], [2.095, 5.523, 19.972], [7.274, 5.487, 19.916], [4.478, 8.559, 16.783], [3.167, 7.213, 19.524], [5.553, 9.472, 18.274], [8.329, 7.238, 21.663], [3.036, 8.991, 23.614], [8.33, 0.239, 21.664], [0.227, 1.995, 23.668], [8.078, 1.742, 16.809], [3.804, 6.299, 15.622], [0.507, 6.854, 13.506], [5.802, 0.246, 21.855], [3.076, 3.741, 21.657], [0.548, 3.744, 21.852], [4.329, 7.244, 23.242], [1.305, 6.263, 15.537], [6.918, 8.995, 22.148], [1.664, 1.995, 22.14], [6.907, 9.076, 19.998], [5.475, 1.994, 23.669], [4.402, 0.585, 18.348], [9.477, 7.142, 14.706], [4.228, 8.942, 19.679], [4.329, 0.243, 23.241], [9.582, 3.743, 23.246], [2.314, 3.755, 19.04], [2.011, 1.989, 19.945], [0.551, 7.243, 21.854], [5.803, 7.245, 21.857], [5.882, 4.658, 18.523], [4.329, 3.743, 23.241], [5.476, 5.493, 23.669], [9.076, 9.692, 13.27], [8.107, 7.37, 19.373], [2.07, 3.81, 16.848], [6.916, 1.995, 22.147], [3.034, 1.992, 23.611], [3.036, 5.495, 23.612], [0.229, 5.493, 23.667], [9.582, 7.243, 23.246], [9.406, 9.099, 19.558], [8.79, 8.985, 15.063], [3.078, 7.239, 21.656], [7.231, 0.153, 17.851], [1.701, 8.867, 20.021], [8.327, 3.742, 21.664], [6.917, 5.494, 22.149], [5.476, 8.996, 23.668], [2.919, 0.149, 19.521], [0.147, 4.039, 18.856], [8.097, 0.872, 13.074], [10.127, 4.814, 16.7], [4.621, 5.8, 12.05], [9.87, 2.457, 16.259], [6.873, 7.687, 17.841], [2.621, 7.948, 15.872], [4.407, 2.879, 11.829], [2.368, 10.524, 11.763], [6.507, 4.042, 14.896], [8.078, 0.583, 15.163], [5.8, 7.143, 16.105], [9.674, 6.926, 18.2], [2.036, 7.574, 17.793], [6.937, 8.451, 15.228], [1.752, 8.298, 13.941], [4.715, 6.263, 18.759], [6.456, 2.644, 16.236], [3.288, 9.722, 13.341], [1.144, 1.047, 16.227], [2.696, 10.067, 15.254], [2.617, 4.742, 15.078], [7.274, 2.04, 20.092], [4.443, 0.847, 13.54]]}, "notes_on_the_results": {"known_limit": "Where our DFT code holds a lanthanide's 4f shell in the core, it uses pslibrary's PAW files with an added f projector. That projector was set by agreement with VASP, so a repeat in VASP isn't wholly independent. "}, "run_times": ["melt and quench of 2 cells with the learned potential PET-MAD, 64 runs (167 atoms): 2,151 to 5,577 s each on 4 vCPUs (AMD EPYC, Intel Xeon).", "r²SCAN relaxation in our DFT code, 128 runs (167 atoms): 138 to 775 s each on 16 vCPUs (AMD EPYC, Intel Xeon).", "HSE06 single point in our DFT code, 4 runs (167 atoms): 468 to 963 s each on 16 vCPUs (AMD EPYC, Intel Xeon)."]}